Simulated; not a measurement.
{"formula": "Ti8AlGe2", "space_group": "C2/m", "property": "magnetic ground state among collinear orders", "method": {"name": "r²SCAN", "program": "dft", "known_error": "On metals with no moment on V to Ni or in an f shell in our tests, it told rightly whether a magnet has a net moment or is an antiferromagnet in 4 of 7, gave moments to 7 of 18 that have no magnetic order, and made weak magnets' moments several times too large. Its competing phases and elements may have used any of our builds. Put on one zero, their energies agreed within 0.13 meV per atom in nine of ten, but about one magnetic run in fifty ended in another state."}, "notes": ["The moments are spins alone, and a site's is that within a sphere whose radius is about 0.4 of its atom's shortest bond.", "A label such as Ti1 counts that element's sites, in the structure's order.", "r²SCAN can give a metal moments that are too large, or that the real one lacks, and can choose the wrong order."], "caution": "Some of these results are doubtful; see the notes after them.", "values": {"magnetic_order": "antiferromagnetic", "kind_of_order_is_decided_in_this_method": true, "net_moment_μB_per_formula_unit": 0.0, "site_moments_μB": {"Ti1": [0.69, -0.69], "Ti2": [0.8, -0.8], "Ti3": [0.5, -0.5], "Ti4": [0.63, -0.63]}, "list_of_orders": [{"order": "the ground state's order (spins opposed in none of the Ti1–Ti4 pairs at 2.69 Å, all of the Ti3–Ti4 pairs at 2.75 Å and none of the Ti2–Ti2 pairs at 2.78 Å)", "energy_meV_per_magnetic_atom": -17.3}, {"order": "parallel spins (0.4 to 0.7 μB on only 3/4 of the Ti)", "energy_meV_per_magnetic_atom": 0}, {"order": "spins opposed in none of the Ti1–Ti4 pairs at 2.69 Å, all of the Ti3–Ti4 pairs at 2.75 Å and all of the Ti2–Ti2 pairs at 2.78 Å (0.2 to 0.7 μB on Ti)", "energy_meV_per_magnetic_atom": 14.0}, {"order": "spins opposed in all of the Ti1–Ti4 pairs at 2.69 Å, all of the Ti3–Ti4 pairs at 2.75 Å and all of the Ti2–Ti2 pairs at 2.78 Å (0.2 to 0.5 μB on Ti)", "energy_meV_per_magnetic_atom": 25}]}, "structure": {"cell": {"a": 13.914, "b": 4.307, "c": 6.918, "beta": 118.34}, "sites": [["Ti", "4i", 0.093, 0, 0.4472], ["Ti", "4i", 0.1797, 0, 0.9055], ["Ti", "4i", 0.3398, 0, 0.7712], ["Ti", "4i", 0.4681, 0, 0.2511], ["Al", "2a", 0, 0, 0], ["Ge", "4i", 0.299, 0, 0.3432]], "relaxed_in": "r²SCAN", "starting_structure": "a calculated one from the Alexandria database"}, "ground_state": {"method": "r²SCAN", "program": "dft", "energy_above_hull_meV_per_atom": 77}, "notes_on_the_results": {"notes": ["By their coarse meshes of k-points, the list's energies can be several meV off.", "Spins are parallel out to 2.69 Å, and opposed in all of the Ti3–Ti4 pairs at 2.75 Å and in none of the Ti2–Ti2 pairs at 2.78 Å.", "This is the lowest state found from 45 collinear starts. The list's distances and energies, per Ti, are from rougher runs with fewer k-points, on one structure close to the final one. With the two compared states relaxed and with the full k-points, this state lies 12.0 meV per Ti below parallel spins. The list leaves out further states, from +15.6 up."]}}